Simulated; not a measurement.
{"formula": "Ag2CdGeTe3Se", "space_group": "Cm", "property": "point defect", "of": {"defect": "Te vacancy", "site": ["Te", "4b", 0.1229, 0.234, 0.7317]}, "method": {"name": "DD-RSH-CAM supercell at one k-point, with the atoms held where r²SCAN+rVV10 left them after a search in PBEsol, and corrected for its size", "program": "VASP 6.6.1, with our DFT code for the band gap and the permittivities, and pydefect 0.10.1 for the correction", "known_error": "Seven anion vacancies' levels were 0.2 eV from measured ones on average."}, "notes": ["Those differ slightly, which adds to the error of any difference between the runs, and can by itself fail a check.", "Charges from +2 to 0 were calculated, in a supercell of 48 atoms whose images lie 11.6 Å apart. There, at one mean-value k-point, away from Γ, VASP relaxed eight defect structures with PBEsol, and then, with r²SCAN+rVV10, the best at each charge that the defect held. A relaxation stops, often at its first step in the second functional, once it is predicted to gain under 4 meV more in the first or 8 meV in the second, and that gain is counted. One that runs out of steps may have up to 50 meV left. The size correction (after Kumagai and Oba) uses a static permittivity of 11.3 to 12.0 by axis, from our DFT code's perturbation theory with r²SCAN. That functional gives this crystal a direct gap of only 0.30 eV, so the permittivity is a rough one, from a coarse k-mesh that avoids the points of high symmetry. Of two sites it is on the one that is lowest at a charge of +2, by 0.10 eV in PBEsol. Its other charges were started only there, and on another site its levels may differ.", "The remaining notes are on the crystal's structure and ground state.", "The ground state's two gaps alone don't show whether spin–orbit coupling has inverted the bands.", "r²SCAN+rVV10 puts Cu's and Ag's filled d levels too high, so such a compound's gap is typically 0.6 to 1.1 eV too narrow, and can close.", "With spin–orbit coupling a gap in r²SCAN+rVV10 is usually too narrow, unless the bands are inverted, so it needn't be nearer the real one than the gap without."], "caution": "Some of these results are doubtful; see the notes after them.", "values": {"host_band_gap_eV": 0.78, "stable_charges": [0], "further_charges_may_be_stable": true, "transition_levels": []}, "structure": {"cell": {"a": 8.714, "b": 8.848, "c": 7.561, "beta": 124.39}, "sites": [["Ag", "4b", 0, 0.2339, 0], ["Cd", "2a", 0.5094, 0, 0.4776], ["Ge", "2a", 0.0196, 0, 0.4802], ["Te", "2a", 0.6554, 0, 0.2217], ["Te", "4b", 0.1229, 0.234, 0.7317], ["Se", "2a", 0.1312, 0, 0.2537]], "relaxed_in": "r²SCAN+rVV10", "starting_structure": "a calculated one from the Open Quantum Materials Database"}, "ground_state": {"method": "r²SCAN+rVV10", "program": "our DFT code", "energy_above_hull_meV_per_atom": 27, "magnetic_order": "none"}, "notes_on_the_results": {"notes": ["VASP then ran DD-RSH-CAM on three of the defect's structures and on the perfect cell, with the atoms held. Those are the states that were stable in r²SCAN or might become so, and the hybrid hasn't tested any other charge. The valence-band top is the perfect cell's highest level, moved by r²SCAN's step from its k-point to the true top, and the gap of 0.8 eV is DD-RSH-CAM's by our DFT code. These values leave out spin–orbit coupling, which narrows the ground state's gap by 0.11 eV. DD-RSH-CAM's share of exact exchange falls from 100% at short range to 9% at long range, which is the inverse of the crystal's electronic permittivity, and is half way between at 0.4 Å.", "The defect is neutral at every Fermi level, with no level found in the gap. No positive state was found to be stable in the gap (though the crossing (+1/0) lies only 0.03 eV inside the valence band). No negative state was found to be stable in the gap.", "Counting from the valence-band top, the study from r²SCAN+rVV10's energies, in HSE06's gap of 0.6 eV, has no level in the gap.", "At a charge of 0, its nearest Ge (at first 2.60 Å away) moves about 0.55 Å inwards, its 2 nearest Ag (at first 2.73 to 2.78 Å away) move by 0.2 to 0.7 Å outwards, and its nearest Cd (at first 2.84 Å away) moves about 0.65 Å outwards.", "No run was made at a negative charge, since the search stops where PBEsol shows no level of the defect's own for more electrons, so such a state isn't ruled out. Not every starting structure settled in the search for a distortion that traps an electron at a charge of +2, so a lower state at a charge of +1 may have been missed."]}, "run_times": {"this_property": ["Our DFT code, r²SCAN DFPT permittivity and Born charges with their ground state, 2 runs (8 atoms): 3.3 min (32 k-points) and 8.8 min (180 k-points, 10×10×10 k-mesh for the field's response in a reduced basis) on 16 vCPUs (AMD EPYC).", "Our DFT code, r²SCAN DFPT permittivity and Born charges with their ground state (8 atoms, 720 k-points, further k-points of its own for the field's response): 4.4 min on 16 vCPUs (AMD EPYC).", "Our DFT code, RPA@r²SCAN dielectric matrix at one q-point with its ground state (8 atoms, 2 k-points, 1,003 empty bands, 150 eV screening cutoff): 24 s on 16 vCPUs (AMD EPYC).", "Our DFT code, DD-RSH-CAM single point, 2 runs (8 atoms, 75 k-points): 3.0 to 3.5 min each on 16 vCPUs (AMD EPYC).", "Our DFT code, DD-RSH-CAM's screened stand-in single point with band energies, 2 runs (8 atoms, 75 k-points): 4.3 min (bands at 3 k-points) and 4.7 min (bands at 5 k-points) on 16 vCPUs (AMD EPYC).", "Our DFT code, r²SCAN single point, 2 runs (8 atoms): 9 s (36 k-points) and 26 s (180 k-points) on 4 vCPUs (AMD EPYC).", "Our DFT code, r²SCAN single point with band energies (8 atoms, 100 k-points, bands at 147 k-points): 17 s on 16 vCPUs (AMD EPYC).", "Our DFT code, r²SCAN single point with band energies, 3 runs (8 atoms): from 18 s (75 k-points, bands at 4 k-points) to 22 s (100 k-points, bands at 30 k-points) on 4 vCPUs (AMD EPYC), summing to 59 s.", "Our DFT code, HSE06 single point with band energies, 2 runs (8 atoms, 75 k-points): 2.5 min (bands at 3 k-points) and 5.2 min (bands at 5 k-points) on 16 vCPUs (AMD EPYC).", "Our DFT code, HSE06 single point (8 atoms, 75 k-points): 2.1 min on 16 vCPUs (AMD EPYC).", "Our DFT code, r²SCAN DFPT Γ-point phonons with their ground state (8 atoms, 32 k-points): 12 min on 16 vCPUs (AMD EPYC).", "pydefect, finite-size charge corrections, 15 runs: 2 to 4 s each on 4 vCPUs (Intel Xeon), summing to 38 s.", "Its runs, timed or not, include those on the perfect crystal, and the semilocal search for the defect's structures."]}}